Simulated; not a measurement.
{"material": "amorphous AlPO₄ on 4H-SiC", "family": "amorphous insulators on GaN and silicon carbide", "design": {"channel": "4H-SiC", "host": "P", "guest": "Al", "share": 0.5, "nitrogen": 0}, "what": "one periodic stack of amorphous AlPO₄ and 4H-SiC(0001), with two interfaces", "formula": "Al18C120H24O84P18Si120", "method": "Quenched from the melt with the learned potential PET-MAD, and partly relaxed in r²SCAN with the channel's inner planes held. The barriers use this stack's line-up, HSE06 edges for the channel, and dielectric-dependent PBE0 edges for the vibrating glass. The channel is two mirrored halves, whose backs are capped with hydrogen and face each other across a gap.", "check_against_measurements": {"summary": "Barriers for holes were compared with 18 photoemission values from three groups, mostly of simple oxides on GaN. A change of insulator within one group's values was 0.63 eV off, against 1.03 eV for predicting no change, but among the metal oxides alone it was hardly better than predicting no change. Barriers for electrons failed the same check (1.6 eV off, no better than no change), and oxynitrides, the interface's own dipole and the other properties are unchecked.", "properties": {"barrier for holes": {"bar": "missed, with an error in a change of 0.63 eV, where 0.5 was allowed and predicting no change gives 1.03", "least_change_taken_as_resolved": "0.65 eV"}}, "failed": {"barrier for electrons": "an error in a change of 1.63 eV, against a bar of 0.50 and 1.60 for predicting no change"}}, "known_limit": "Against 12 measured cases on GaN and SiC, ten of this method's conduction edges were within about 0.8 eV, as often high as low. MgO's was about 3 eV too low, and that of an oxide of Al and Ti 1.5 eV too high. So a change in the barrier for electrons between insulators was no better than predicting none.", "caveats": ["By our own rule, a cell is partly crystallised if its cations' strongest Bragg peak is over half a perfect crystal's. Glassy ones have 0.15 to 0.4 of it, and some lie between.", "The hybrid's gaps of these glasses can miss those of real films by about 2 eV either way. Silica's is 9.9 eV against a measured 8.9 (Afanas'ev and Stesmans, 2000), and MgO's barriers on GaN are 2.3 eV for holes and 0.1 for electrons, against a measured 1.2 and 2.8 (Supardan and colleagues, 2019)."], "against_photoemission": "This very pair wasn't compared. In the check's Al₂O₃ on 4H-SiC, the insulator's conduction edge over the channel's valence edge is 0.82 eV below one group's measured value, and the barrier for holes is 0.71 eV above one group's measured value. In the check's Al₂Hf₂O₇ on 4H-SiC, the insulator's conduction edge over the channel's valence edge is 0.24 eV below one group's measured value, and the barrier for holes is 1.01 eV above one group's measured value. This design may miss by another amount.", "quench_ps": 13.8, "partly_crystallised": false, "strongest_bragg_peak_of_the_cations": 0.2, "barriers_ev": {"electrons": 4.097, "holes": 1.829}, "r2scan_gap_at_one_k_point_ev": 1.95, "largest_force_left_ev_angstrom": 0.058, "structure_from_learned_potential": {"lattice_angstrom": [[9.228, 5.328, 0.0], [-9.228, 5.328, 0.0], [0.0, 0.0, 46.919]], "sites_fractional": [["Si", 0.0048, 0.5028, 0.5844], ["Si", 0.1643, 0.8373, 0.5842], ["Si", 0.999, 0.0014, 0.5815], ["Si", 0.1692, 0.3379, 0.5804], ["Si", 0.3404, 0.6734, 0.5854], ["Si", 0.3328, 0.1716, 0.5827], ["Si", 0.4977, 0.5006, 0.5822], ["Si", 0.6627, 0.8356, 0.5852], ["Si", 0.5045, 0.9992, 0.5857], ["Si", 0.6574, 0.3259, 0.5868], ["Si", 0.8353, 0.6714, 0.5838], ["Si", 0.8388, 0.1773, 0.5858], ["C", 0.1685, 0.6714, 0.5722], ["C", 0.3345, 0.0033, 0.5726], ["C", 0.1656, 0.1679, 0.5692], ["C", 0.3346, 0.5046, 0.5693], ["C", 0.5006, 0.8357, 0.5694], ["C", 0.4998, 0.3349, 0.57], ["C", 0.6671, 0.6679, 0.5716], ["C", 0.8334, 0.0059, 0.5721], ["C", 0.6697, 0.1689, 0.5717], ["C", 0.8318, 0.4991, 0.5736], ["C", 0.9996, 0.8347, 0.5691], ["C", 0.0021, 0.3373, 0.5701], ["Si", 0.1673, 0.6678, 0.531], ["Si", 0.3338, 0.0003, 0.531], ["Si", 0.1665, 0.1666, 0.5294], ["Si", 0.334, 0.5016, 0.5297], ["Si", 0.5001, 0.8338, 0.5304], ["Si", 0.5004, 0.3333, 0.5301], ["Si", 0.6665, 0.6669, 0.5307], ["Si", 0.8323, 0.0015, 0.5309], ["Si", 0.6674, 0.1667, 0.5312], ["Si", 0.8326, 0.4994, 0.5314], ["Si", 0.9999, 0.8331, 0.5296], ["Si", 0.9997, 0.3337, 0.5299], ["C", 0.1667, 0.5, 0.5171], ["C", 0.3333, 0.8333, 0.5171], ["C", 0.1667, 1.0, 0.5171], ["C", 0.3333, 0.3333, 0.5171], ["C", 0.5, 0.6667, 0.5171], ["C", 0.5, 0.1667, 0.5171], ["C", 0.6667, 0.5, 0.5171], ["C", 0.8333, 0.8333, 0.5171], ["C", 0.6667, 1.0, 0.5171], ["C", 0.8333, 0.3333, 0.5171], ["C", 0.0, 0.6667, 0.5171], ["C", 0.0, 0.1667, 0.5171], ["Si", 0.1667, 0.5, 0.4767], ["Si", 0.3333, 0.8333, 0.4767], ["Si", 0.1667, 1.0, 0.4767], ["Si", 0.3333, 0.3333, 0.4767], ["Si", 0.5, 0.6667, 0.4767], ["Si", 0.5, 0.1667, 0.4767], ["Si", 0.6667, 0.5, 0.4767], ["Si", 0.8333, 0.8333, 0.4767], ["Si", 0.6667, 1.0, 0.4767], ["Si", 0.8333, 0.3333, 0.4767], ["Si", 0.0, 0.6667, 0.4767], ["Si", 0.0, 0.1667, 0.4767], ["C", 0.1667, 0.6667, 0.4633], ["C", 0.3333, 0.0, 0.4633], ["C", 0.1667, 0.1667, 0.4633], ["C", 0.3333, 0.5, 0.4633], ["C", 0.5, 0.8333, 0.4633], ["C", 0.5, 0.3333, 0.4633], ["C", 0.6667, 0.6667, 0.4633], ["C", 0.8333, 0.0, 0.4633], ["C", 0.6667, 0.1667, 0.4633], ["C", 0.8333, 0.5, 0.4633], ["C", 0.0, 0.8333, 0.4633], ["C", 0.0, 0.3333, 0.4633], ["Si", 0.1667, 0.6667, 0.4231], ["Si", 0.3333, 0.0, 0.4231], ["Si", 0.1667, 0.1667, 0.4231], ["Si", 0.3333, 0.5, 0.4231], ["Si", 0.5, 0.8333, 0.4231], ["Si", 0.5, 0.3333, 0.4231], ["Si", 0.6667, 0.6667, 0.4231], ["Si", 0.8333, 0.0, 0.4231], ["Si", 0.6667, 0.1667, 0.4231], ["Si", 0.8333, 0.5, 0.4231], ["Si", 0.0, 0.8333, 0.4231], ["Si", 0.0, 0.3333, 0.4231], ["C", 1.0, 0.5, 0.4098], ["C", 0.1667, 0.8333, 0.4098], ["C", 0.0, 0.0, 0.4098], ["C", 0.1667, 0.3333, 0.4098], ["C", 0.3333, 0.6667, 0.4098], ["C", 0.3333, 0.1667, 0.4098], ["C", 0.5, 0.5, 0.4098], ["C", 0.6667, 0.8333, 0.4098], ["C", 0.5, 1.0, 0.4098], ["C", 0.6667, 0.3333, 0.4098], ["C", 0.8333, 0.6667, 0.4098], ["C", 0.8333, 0.1667, 0.4098], ["Si", 1.0, 0.5, 0.3694], ["Si", 0.1667, 0.8333, 0.3694], ["Si", 0.0, 0.0, 0.3694], ["Si", 0.1667, 0.3333, 0.3694], ["Si", 0.3333, 0.6667, 0.3694], ["Si", 0.3333, 0.1667, 0.3694], ["Si", 0.5, 0.5, 0.3694], ["Si", 0.6667, 0.8333, 0.3694], ["Si", 0.5, 1.0, 0.3694], ["Si", 0.6667, 0.3333, 0.3694], ["Si", 0.8333, 0.6667, 0.3694], ["Si", 0.8333, 0.1667, 0.3694], ["C", 0.1667, 0.6667, 0.356], ["C", 0.3333, 0.0, 0.356], ["C", 0.1667, 0.1667, 0.356], ["C", 0.3333, 0.5, 0.356], ["C", 0.5, 0.8333, 0.356], ["C", 0.5, 0.3333, 0.356], ["C", 0.6667, 0.6667, 0.356], ["C", 0.8333, 0.0, 0.356], ["C", 0.6667, 0.1667, 0.356], ["C", 0.8333, 0.5, 0.356], ["C", 0.0, 0.8333, 0.356], ["C", 0.0, 0.3333, 0.356], ["H", 0.1667, 0.6667, 0.3332], ["H", 0.3333, 0.0, 0.3332], ["H", 0.1667, 0.1667, 0.3332], ["H", 0.3333, 0.5, 0.3332], ["H", 0.5, 0.8333, 0.3332], ["H", 0.5, 0.3333, 0.3332], ["H", 0.6667, 0.6667, 0.3332], ["H", 0.8333, 0.0, 0.3332], ["H", 0.6667, 0.1667, 0.3332], ["H", 0.8333, 0.5, 0.3332], ["H", 0.0, 0.8333, 0.3332], ["H", 0.0, 0.3333, 0.3332], ["Si", 0.9998, 0.4983, 0.0031], ["Si", 0.1634, 0.8339, 0.0024], ["Si", 0.0004, 0.9985, 0.0012], ["Si", 0.1662, 0.3342, 0.0028], ["Si", 0.3268, 0.667, 0.9995], ["Si", 0.3297, 0.1624, 0.0004], ["Si", 0.4997, 0.5062, 0.9989], ["Si", 0.6621, 0.8332, 0.0002], ["Si", 0.4917, 0.9902, 0.9976], ["Si", 0.6674, 0.3326, 0.9982], ["Si", 0.8278, 0.6651, 0.9995], ["Si", 0.8371, 0.1706, 0.0004], ["C", 0.1626, 0.6676, 0.0145], ["C", 0.3324, 0.9995, 0.0139], ["C", 0.1661, 0.1662, 0.0138], ["C", 0.3318, 0.5015, 0.0132], ["C", 0.4964, 0.8307, 0.0135], ["C", 0.4986, 0.3331, 0.0109], ["C", 0.6654, 0.6688, 0.0139], ["C", 0.8336, 0.0012, 0.0121], ["C", 0.664, 0.163, 0.0109], ["C", 0.831, 0.4985, 0.0129], ["C", 0.9957, 0.8313, 0.014], ["C", 0.9992, 0.3322, 0.0158], ["Si", 0.1663, 0.6672, 0.0544], ["Si", 0.3338, 0.0001, 0.0539], ["Si", 0.1668, 0.1665, 0.0542], ["Si", 0.3338, 0.501, 0.0536], ["Si", 0.4993, 0.8327, 0.0535], ["Si", 0.5, 0.3333, 0.0529], ["Si", 0.6662, 0.6672, 0.0537], ["Si", 0.8333, 0.0002, 0.0536], ["Si", 0.6659, 0.1658, 0.0528], ["Si", 0.8323, 0.4995, 0.0536], ["Si", 0.9988, 0.8326, 0.0541], ["Si", 0.9996, 0.3329, 0.055], ["C", 0.1667, 0.5, 0.067], ["C", 0.3333, 0.8333, 0.067], ["C", 0.1667, 1.0, 0.067], ["C", 0.3333, 0.3333, 0.067], ["C", 0.5, 0.6667, 0.067], ["C", 0.5, 0.1667, 0.067], ["C", 0.6667, 0.5, 0.067], ["C", 0.8333, 0.8333, 0.067], ["C", 0.6667, 1.0, 0.067], ["C", 0.8333, 0.3333, 0.067], ["C", 0.0, 0.6667, 0.067], ["C", 0.0, 0.1667, 0.067], ["Si", 0.1667, 0.5, 0.1073], ["Si", 0.3333, 0.8333, 0.1073], ["Si", 0.1667, 1.0, 0.1073], ["Si", 0.3333, 0.3333, 0.1073], ["Si", 0.5, 0.6667, 0.1073], ["Si", 0.5, 0.1667, 0.1073], ["Si", 0.6667, 0.5, 0.1073], ["Si", 0.8333, 0.8333, 0.1073], ["Si", 0.6667, 1.0, 0.1073], ["Si", 0.8333, 0.3333, 0.1073], ["Si", 0.0, 0.6667, 0.1073], ["Si", 0.0, 0.1667, 0.1073], ["C", 0.1667, 0.6667, 0.1208], ["C", 0.3333, 0.0, 0.1208], ["C", 0.1667, 0.1667, 0.1208], ["C", 0.3333, 0.5, 0.1208], ["C", 0.5, 0.8333, 0.1208], ["C", 0.5, 0.3333, 0.1208], ["C", 0.6667, 0.6667, 0.1208], ["C", 0.8333, 0.0, 0.1208], ["C", 0.6667, 0.1667, 0.1208], ["C", 0.8333, 0.5, 0.1208], ["C", 0.0, 0.8333, 0.1208], ["C", 0.0, 0.3333, 0.1208], ["Si", 0.1667, 0.6667, 0.161], ["Si", 0.3333, 0.0, 0.161], ["Si", 0.1667, 0.1667, 0.161], ["Si", 0.3333, 0.5, 0.161], ["Si", 0.5, 0.8333, 0.161], ["Si", 0.5, 0.3333, 0.161], ["Si", 0.6667, 0.6667, 0.161], ["Si", 0.8333, 0.0, 0.161], ["Si", 0.6667, 0.1667, 0.161], ["Si", 0.8333, 0.5, 0.161], ["Si", 0.0, 0.8333, 0.161], ["Si", 0.0, 0.3333, 0.161], ["C", 1.0, 0.5, 0.1743], ["C", 0.1667, 0.8333, 0.1743], ["C", 0.0, 0.0, 0.1743], ["C", 0.1667, 0.3333, 0.1743], ["C", 0.3333, 0.6667, 0.1743], ["C", 0.3333, 0.1667, 0.1743], ["C", 0.5, 0.5, 0.1743], ["C", 0.6667, 0.8333, 0.1743], ["C", 0.5, 1.0, 0.1743], ["C", 0.6667, 0.3333, 0.1743], ["C", 0.8333, 0.6667, 0.1743], ["C", 0.8333, 0.1667, 0.1743], ["Si", 1.0, 0.5, 0.2147], ["Si", 0.1667, 0.8333, 0.2147], ["Si", 0.0, 0.0, 0.2147], ["Si", 0.1667, 0.3333, 0.2147], ["Si", 0.3333, 0.6667, 0.2147], ["Si", 0.3333, 0.1667, 0.2147], ["Si", 0.5, 0.5, 0.2147], ["Si", 0.6667, 0.8333, 0.2147], ["Si", 0.5, 1.0, 0.2147], ["Si", 0.6667, 0.3333, 0.2147], ["Si", 0.8333, 0.6667, 0.2147], ["Si", 0.8333, 0.1667, 0.2147], ["C", 0.1667, 0.6667, 0.2281], ["C", 0.3333, 0.0, 0.2281], ["C", 0.1667, 0.1667, 0.2281], ["C", 0.3333, 0.5, 0.2281], ["C", 0.5, 0.8333, 0.2281], ["C", 0.5, 0.3333, 0.2281], ["C", 0.6667, 0.6667, 0.2281], ["C", 0.8333, 0.0, 0.2281], ["C", 0.6667, 0.1667, 0.2281], ["C", 0.8333, 0.5, 0.2281], ["C", 0.0, 0.8333, 0.2281], ["C", 0.0, 0.3333, 0.2281], ["H", 0.1667, 0.6667, 0.2509], ["H", 0.3333, 0.0, 0.2509], ["H", 0.1667, 0.1667, 0.2509], ["H", 0.3333, 0.5, 0.2509], ["H", 0.5, 0.8333, 0.2509], ["H", 0.5, 0.3333, 0.2509], ["H", 0.6667, 0.6667, 0.2509], ["H", 0.8333, 0.0, 0.2509], ["H", 0.6667, 0.1667, 0.2509], ["H", 0.8333, 0.5, 0.2509], ["H", 0.0, 0.8333, 0.2509], ["H", 0.0, 0.3333, 0.2509], ["O", 0.3719, 0.6185, 0.794], ["Al", 0.414, 0.3094, 0.6842], ["O", 0.7462, 0.71, 0.6935], ["Al", 0.1033, 0.963, 0.8384], ["O", 0.9911, 0.6905, 0.7276], ["O", 0.9091, 0.5183, 0.768], ["O", 0.0405, 0.3724, 0.9234], ["O", 0.3505, 0.7929, 0.7191], ["O", 0.6469, 0.9907, 0.7177], ["O", 0.4747, 0.757, 0.9254], ["O", 0.0234, 0.4906, 0.6194], ["O", 0.1265, 0.1272, 0.8508], ["O", 0.6204, 0.4472, 0.9226], ["O", 0.2952, 0.1292, 0.9648], ["P", 0.9802, 0.8203, 0.7436], ["O", 0.9113, 0.8629, 0.8285], ["O", 0.0872, 0.4003, 0.7817], ["P", 0.3222, 0.3396, 0.6285], ["O", 0.3578, 0.6798, 0.6191], ["Al", 0.7093, 0.0591, 0.7854], ["O", 0.6962, 0.9943, 0.9213], ["O", 0.3261, 0.391, 0.7572], ["O", 0.7076, 0.9034, 0.8439], ["O", 0.7036, 0.7539, 0.9213], ["O", 0.2158, 0.9982, 0.8074], ["P", 0.5889, 0.9542, 0.8423], ["Al", 0.5759, 0.0481, 0.9056], ["O", 0.4249, 0.1391, 0.6682], ["O", 0.862, 0.4771, 0.9247], ["P", 0.28, 0.7861, 0.6903], ["O", 0.6502, 0.8309, 0.6187], ["O", 0.8772, 0.204, 0.9648], ["Al", 0.6682, 0.5342, 0.7007], ["O", 0.511, 0.5301, 0.9652], ["O", 0.4645, 0.4718, 0.6176], ["O", 0.6003, 0.3923, 0.6754], ["P", 0.7036, 0.3708, 0.93], ["O", 0.2972, 0.6692, 0.9665], ["O", 0.4391, 0.8215, 0.8384], ["Al", 0.6324, 0.2571, 0.6571], ["O", 0.6485, 0.2299, 0.9144], ["O", 0.8515, 0.0319, 0.6863], ["O", 0.5101, 0.9873, 0.6193], ["O", 0.151, 0.9727, 0.9215], ["O", 0.3885, 0.9915, 0.769], ["O", 0.1461, 0.6405, 0.6856], ["P", 0.0224, 0.439, 0.8444], ["Al", 0.2514, 0.4243, 0.7885], ["Al", 0.0279, 0.5234, 0.9081], ["O", 0.8386, 0.0112, 0.7978], ["O", 0.993, 0.8678, 0.6621], ["Al", 0.663, 0.6018, 0.9428], ["O", 0.9764, 0.4662, 0.8736], ["O", 0.8548, 0.7669, 0.7625], ["O", 0.6817, 0.1309, 0.6725], ["O", 0.1463, 0.3314, 0.9672], ["O", 0.3114, 0.3441, 0.66], ["O", 0.4639, 0.0798, 0.7179], ["Al", 0.2976, 0.6991, 0.8159], ["O", 0.0389, 0.3008, 0.8461], ["P", 0.9391, 0.362, 0.6411], ["O", 0.4635, 0.9618, 0.9641], ["P", 0.3785, 0.4915, 0.7316], ["P", 0.9968, 0.8494, 0.631], ["O", 0.6005, 0.0307, 0.8699], ["P", 0.6939, 0.0068, 0.6866], ["O", 0.1493, 0.8793, 0.8645], ["O", 0.7769, 0.223, 0.7711], ["O", 0.3882, 0.9447, 0.9114], ["O", 0.1874, 0.3387, 0.6159], ["O", 0.9599, 0.4413, 0.7206], ["O", 0.2868, 0.161, 0.7055], ["P", 0.6345, 0.8402, 0.9321], ["Al", 0.21, 0.873, 0.8972], ["O", 0.6794, 0.3331, 0.9631], ["P", 0.3514, 0.0668, 0.6971], ["Al", 0.0972, 0.466, 0.6969], ["P", 0.0185, 0.3439, 0.9545], ["O", 0.0023, 0.9851, 0.6168], ["O", 0.5702, 0.901, 0.7682], ["Al", 0.4885, 0.9506, 0.7386], ["O", 0.3678, 0.8346, 0.6639], ["O", 0.665, 0.7445, 0.8023], ["Al", 0.9184, 0.3758, 0.7853], ["O", 0.997, 0.9249, 0.7201], ["O", 0.7438, 0.4735, 0.7264], ["O", 0.0102, 0.4735, 0.9682], ["O", 0.8719, 0.2203, 0.6214], ["O", 0.1707, 0.5697, 0.8383], ["O", 0.2627, 0.3394, 0.8192], ["O", 0.2513, 0.4753, 0.7135], ["P", 0.1587, 0.9903, 0.9529], ["O", 0.3191, 0.1995, 0.6179], ["O", 0.4707, 0.4522, 0.711], ["P", 0.7883, 0.8782, 0.8166], ["P", 0.8972, 0.5237, 0.7362], ["O", 0.6264, 0.0597, 0.8182], ["Al", 0.5012, 0.8355, 0.6384], ["P", 0.1904, 0.2918, 0.8488], ["O", 0.8628, 0.7078, 0.6192], ["P", 0.2434, 0.9174, 0.7836], ["O", 0.1328, 0.8982, 0.759], ["O", 0.2101, 0.7692, 0.7952], ["O", 0.2729, 0.3785, 0.8733], ["O", 0.2276, 0.9053, 0.6936], ["O", 0.1662, 0.7031, 0.9153], ["O", 0.0259, 0.9967, 0.9654], ["Al", 0.3445, 0.801, 0.9391], ["O", 0.0423, 0.3641, 0.664], ["O", 0.9061, 0.4095, 0.8228], ["O", 0.1605, 0.8558, 0.9666], ["O", 0.607, 0.8664, 0.6701], ["Al", 0.538, 0.7258, 0.7756], ["O", 0.828, 0.3882, 0.655], ["O", 0.6198, 0.2948, 0.6199], ["O", 0.6665, 0.8504, 0.9654], ["Al", 0.8816, 0.8842, 0.6903], ["O", 0.4893, 0.6438, 0.7415], ["O", 0.1332, 0.8438, 0.6199], ["O", 0.8148, 0.6597, 0.9654]]}, "structure_after_r2scan": {"lattice_angstrom": [[9.228, 5.328, 0.0], [-9.228, 5.328, 0.0], [0.0, 0.0, 46.919]], "sites_fractional": [["Si", 0.0057, 0.5021, 0.5843], ["Si", 0.1651, 0.8363, 0.5841], ["Si", 0.9996, 0.0006, 0.5816], ["Si", 0.1699, 0.337, 0.5807], ["Si", 0.3409, 0.6726, 0.5852], ["Si", 0.3339, 0.1707, 0.5827], ["Si", 0.4982, 0.4999, 0.5824], ["Si", 0.6637, 0.8353, 0.5851], ["Si", 0.5052, 0.9991, 0.5856], ["Si", 0.6587, 0.3254, 0.5868], ["Si", 0.8358, 0.6705, 0.5838], ["Si", 0.8394, 0.1766, 0.5857], ["C", 0.1691, 0.6707, 0.5721], ["C", 0.335, 0.0026, 0.5725], ["C", 0.166, 0.1669, 0.5694], ["C", 0.335, 0.5039, 0.5694], ["C", 0.5013, 0.8354, 0.5693], ["C", 0.5008, 0.3346, 0.57], ["C", 0.6677, 0.6673, 0.5717], ["C", 0.8344, 0.0053, 0.5721], ["C", 0.6702, 0.1683, 0.5716], ["C", 0.8329, 0.4989, 0.5736], ["C", 0.0002, 0.8343, 0.569], ["C", 0.0031, 0.3368, 0.57], ["Si", 0.1674, 0.6677, 0.531], ["Si", 0.3338, 0.0002, 0.5311], ["Si", 0.1664, 0.1664, 0.5296], ["Si", 0.334, 0.5015, 0.5299], ["Si", 0.5002, 0.8337, 0.5304], ["Si", 0.5006, 0.3333, 0.5302], ["Si", 0.6664, 0.6665, 0.5308], ["Si", 0.8325, 0.0014, 0.531], ["Si", 0.6676, 0.1665, 0.5312], ["Si", 0.8327, 0.4992, 0.5315], ["Si", 1.0, 0.833, 0.5297], ["Si", 1.0, 0.3336, 0.5301], ["C", 0.1667, 0.5, 0.5171], ["C", 0.3333, 0.8333, 0.5171], ["C", 0.1667, 1.0, 0.5171], ["C", 0.3333, 0.3333, 0.5171], ["C", 0.5, 0.6667, 0.5171], ["C", 0.5, 0.1667, 0.5171], ["C", 0.6667, 0.5, 0.5171], ["C", 0.8333, 0.8333, 0.5171], ["C", 0.6667, 1.0, 0.5171], ["C", 0.8333, 0.3333, 0.5171], ["C", 0.0, 0.6667, 0.5171], ["C", 0.0, 0.1667, 0.5171], ["Si", 0.1667, 0.5, 0.4767], ["Si", 0.3333, 0.8333, 0.4767], ["Si", 0.1667, 1.0, 0.4767], ["Si", 0.3333, 0.3333, 0.4767], ["Si", 0.5, 0.6667, 0.4767], ["Si", 0.5, 0.1667, 0.4767], ["Si", 0.6667, 0.5, 0.4767], ["Si", 0.8333, 0.8333, 0.4767], ["Si", 0.6667, 1.0, 0.4767], ["Si", 0.8333, 0.3333, 0.4767], ["Si", 0.0, 0.6667, 0.4767], ["Si", 0.0, 0.1667, 0.4767], ["C", 0.1667, 0.6667, 0.4633], ["C", 0.3333, 0.0, 0.4633], ["C", 0.1667, 0.1667, 0.4633], ["C", 0.3333, 0.5, 0.4633], ["C", 0.5, 0.8333, 0.4633], ["C", 0.5, 0.3333, 0.4633], ["C", 0.6667, 0.6667, 0.4633], ["C", 0.8333, 0.0, 0.4633], ["C", 0.6667, 0.1667, 0.4633], ["C", 0.8333, 0.5, 0.4633], ["C", 0.0, 0.8333, 0.4633], ["C", 0.0, 0.3333, 0.4633], ["Si", 0.1667, 0.6667, 0.4231], ["Si", 0.3333, 0.0, 0.4231], ["Si", 0.1667, 0.1667, 0.4231], ["Si", 0.3333, 0.5, 0.4231], ["Si", 0.5, 0.8333, 0.4231], ["Si", 0.5, 0.3333, 0.4231], ["Si", 0.6667, 0.6667, 0.4231], ["Si", 0.8333, 0.0, 0.4231], ["Si", 0.6667, 0.1667, 0.4231], ["Si", 0.8333, 0.5, 0.4231], ["Si", 0.0, 0.8333, 0.4231], ["Si", 0.0, 0.3333, 0.4231], ["C", 1.0, 0.5, 0.4098], ["C", 0.1667, 0.8333, 0.4098], ["C", 0.0, 0.0, 0.4098], ["C", 0.1667, 0.3333, 0.4098], ["C", 0.3333, 0.6667, 0.4098], ["C", 0.3333, 0.1667, 0.4098], ["C", 0.5, 0.5, 0.4098], ["C", 0.6667, 0.8333, 0.4098], ["C", 0.5, 1.0, 0.4098], ["C", 0.6667, 0.3333, 0.4098], ["C", 0.8333, 0.6667, 0.4098], ["C", 0.8333, 0.1667, 0.4098], ["Si", 1.0, 0.5, 0.3694], ["Si", 0.1667, 0.8333, 0.3694], ["Si", 0.0, 0.0, 0.3694], ["Si", 0.1667, 0.3333, 0.3694], ["Si", 0.3333, 0.6667, 0.3694], ["Si", 0.3333, 0.1667, 0.3694], ["Si", 0.5, 0.5, 0.3694], ["Si", 0.6667, 0.8333, 0.3694], ["Si", 0.5, 1.0, 0.3694], ["Si", 0.6667, 0.3333, 0.3694], ["Si", 0.8333, 0.6667, 0.3694], ["Si", 0.8333, 0.1667, 0.3694], ["C", 0.1667, 0.6667, 0.356], ["C", 0.3333, 0.0, 0.356], ["C", 0.1667, 0.1667, 0.356], ["C", 0.3333, 0.5, 0.356], ["C", 0.5, 0.8333, 0.356], ["C", 0.5, 0.3333, 0.356], ["C", 0.6667, 0.6667, 0.356], ["C", 0.8333, 0.0, 0.356], ["C", 0.6667, 0.1667, 0.356], ["C", 0.8333, 0.5, 0.356], ["C", 0.0, 0.8333, 0.356], ["C", 0.0, 0.3333, 0.356], ["H", 0.1667, 0.6667, 0.3332], ["H", 0.3333, 0.0, 0.3332], ["H", 0.1667, 0.1667, 0.3332], ["H", 0.3333, 0.5, 0.3332], ["H", 0.5, 0.8333, 0.3332], ["H", 0.5, 0.3333, 0.3332], ["H", 0.6667, 0.6667, 0.3332], ["H", 0.8333, 0.0, 0.3332], ["H", 0.6667, 0.1667, 0.3332], ["H", 0.8333, 0.5, 0.3332], ["H", 0.0, 0.8333, 0.3332], ["H", 0.0, 0.3333, 0.3332], ["Si", 0.0001, 0.4972, 0.0027], ["Si", 0.1637, 0.8324, 0.0023], ["Si", 0.0003, 0.9967, 0.0008], ["Si", 0.1667, 0.3329, 0.0027], ["Si", 0.3277, 0.6652, 0.9995], ["Si", 0.3298, 0.161, 0.0002], ["Si", 0.5, 0.5044, 0.9988], ["Si", 0.6623, 0.8315, 0.0001], ["Si", 0.4916, 0.9883, 0.9974], ["Si", 0.6676, 0.3311, 0.9978], ["Si", 0.8279, 0.6632, 0.9993], ["Si", 0.8371, 0.169, 0.0001], ["C", 0.1629, 0.6663, 0.0143], ["C", 0.3326, 0.9984, 0.0139], ["C", 0.166, 0.165, 0.0137], ["C", 0.3324, 0.4997, 0.0133], ["C", 0.4971, 0.8295, 0.0136], ["C", 0.499, 0.3316, 0.0107], ["C", 0.6656, 0.6675, 0.0138], ["C", 0.8338, 0.9998, 0.012], ["C", 0.6641, 0.1619, 0.0107], ["C", 0.8313, 0.4969, 0.0128], ["C", 0.9957, 0.8297, 0.0139], ["C", 0.9994, 0.3311, 0.0157], ["Si", 0.1661, 0.667, 0.0542], ["Si", 0.3339, 0.9999, 0.0537], ["Si", 0.1667, 0.1662, 0.054], ["Si", 0.334, 0.5008, 0.0535], ["Si", 0.4992, 0.8323, 0.0534], ["Si", 0.4999, 0.3328, 0.0527], ["Si", 0.6662, 0.6669, 0.0535], ["Si", 0.8335, 0.9999, 0.0534], ["Si", 0.6658, 0.1654, 0.0526], ["Si", 0.8325, 0.4993, 0.0534], ["Si", 0.9985, 0.8322, 0.0539], ["Si", 0.9995, 0.3327, 0.0548], ["C", 0.1667, 0.5, 0.067], ["C", 0.3333, 0.8333, 0.067], ["C", 0.1667, 1.0, 0.067], ["C", 0.3333, 0.3333, 0.067], ["C", 0.5, 0.6667, 0.067], ["C", 0.5, 0.1667, 0.067], ["C", 0.6667, 0.5, 0.067], ["C", 0.8333, 0.8333, 0.067], ["C", 0.6667, 1.0, 0.067], ["C", 0.8333, 0.3333, 0.067], ["C", 0.0, 0.6667, 0.067], ["C", 0.0, 0.1667, 0.067], ["Si", 0.1667, 0.5, 0.1073], ["Si", 0.3333, 0.8333, 0.1073], ["Si", 0.1667, 1.0, 0.1073], ["Si", 0.3333, 0.3333, 0.1073], ["Si", 0.5, 0.6667, 0.1073], ["Si", 0.5, 0.1667, 0.1073], ["Si", 0.6667, 0.5, 0.1073], ["Si", 0.8333, 0.8333, 0.1073], ["Si", 0.6667, 1.0, 0.1073], ["Si", 0.8333, 0.3333, 0.1073], ["Si", 0.0, 0.6667, 0.1073], ["Si", 0.0, 0.1667, 0.1073], ["C", 0.1667, 0.6667, 0.1208], ["C", 0.3333, 0.0, 0.1208], ["C", 0.1667, 0.1667, 0.1208], ["C", 0.3333, 0.5, 0.1208], ["C", 0.5, 0.8333, 0.1208], ["C", 0.5, 0.3333, 0.1208], ["C", 0.6667, 0.6667, 0.1208], ["C", 0.8333, 0.0, 0.1208], ["C", 0.6667, 0.1667, 0.1208], ["C", 0.8333, 0.5, 0.1208], ["C", 0.0, 0.8333, 0.1208], ["C", 0.0, 0.3333, 0.1208], ["Si", 0.1667, 0.6667, 0.161], ["Si", 0.3333, 0.0, 0.161], ["Si", 0.1667, 0.1667, 0.161], ["Si", 0.3333, 0.5, 0.161], ["Si", 0.5, 0.8333, 0.161], ["Si", 0.5, 0.3333, 0.161], ["Si", 0.6667, 0.6667, 0.161], ["Si", 0.8333, 0.0, 0.161], ["Si", 0.6667, 0.1667, 0.161], ["Si", 0.8333, 0.5, 0.161], ["Si", 0.0, 0.8333, 0.161], ["Si", 0.0, 0.3333, 0.161], ["C", 1.0, 0.5, 0.1743], ["C", 0.1667, 0.8333, 0.1743], ["C", 0.0, 0.0, 0.1743], ["C", 0.1667, 0.3333, 0.1743], ["C", 0.3333, 0.6667, 0.1743], ["C", 0.3333, 0.1667, 0.1743], ["C", 0.5, 0.5, 0.1743], ["C", 0.6667, 0.8333, 0.1743], ["C", 0.5, 1.0, 0.1743], ["C", 0.6667, 0.3333, 0.1743], ["C", 0.8333, 0.6667, 0.1743], ["C", 0.8333, 0.1667, 0.1743], ["Si", 1.0, 0.5, 0.2147], ["Si", 0.1667, 0.8333, 0.2147], ["Si", 0.0, 0.0, 0.2147], ["Si", 0.1667, 0.3333, 0.2147], ["Si", 0.3333, 0.6667, 0.2147], ["Si", 0.3333, 0.1667, 0.2147], ["Si", 0.5, 0.5, 0.2147], ["Si", 0.6667, 0.8333, 0.2147], ["Si", 0.5, 1.0, 0.2147], ["Si", 0.6667, 0.3333, 0.2147], ["Si", 0.8333, 0.6667, 0.2147], ["Si", 0.8333, 0.1667, 0.2147], ["C", 0.1667, 0.6667, 0.2281], ["C", 0.3333, 0.0, 0.2281], ["C", 0.1667, 0.1667, 0.2281], ["C", 0.3333, 0.5, 0.2281], ["C", 0.5, 0.8333, 0.2281], ["C", 0.5, 0.3333, 0.2281], ["C", 0.6667, 0.6667, 0.2281], ["C", 0.8333, 0.0, 0.2281], ["C", 0.6667, 0.1667, 0.2281], ["C", 0.8333, 0.5, 0.2281], ["C", 0.0, 0.8333, 0.2281], ["C", 0.0, 0.3333, 0.2281], ["H", 0.1667, 0.6667, 0.2509], ["H", 0.3333, 0.0, 0.2509], ["H", 0.1667, 0.1667, 0.2509], ["H", 0.3333, 0.5, 0.2509], ["H", 0.5, 0.8333, 0.2509], ["H", 0.5, 0.3333, 0.2509], ["H", 0.6667, 0.6667, 0.2509], ["H", 0.8333, 0.0, 0.2509], ["H", 0.6667, 0.1667, 0.2509], ["H", 0.8333, 0.5, 0.2509], ["H", 0.0, 0.8333, 0.2509], ["H", 0.0, 0.3333, 0.2509], ["O", 0.3787, 0.6076, 0.7936], ["Al", 0.4185, 0.3021, 0.6841], ["O", 0.7491, 0.7056, 0.6936], ["Al", 0.1044, 0.9475, 0.8382], ["O", 0.9951, 0.6815, 0.7277], ["O", 0.9071, 0.5049, 0.7676], ["O", 0.0418, 0.3682, 0.9233], ["O", 0.3618, 0.7901, 0.7188], ["O", 0.6559, 0.9911, 0.7177], ["O", 0.4761, 0.7508, 0.9253], ["O", 0.0262, 0.4899, 0.6192], ["O", 0.1252, 0.1119, 0.8494], ["O", 0.6211, 0.4432, 0.9221], ["O", 0.2956, 0.1269, 0.9645], ["P", 0.9883, 0.8126, 0.7439], ["O", 0.9128, 0.8445, 0.829], ["O", 0.0957, 0.3988, 0.7809], ["P", 0.324, 0.3373, 0.6288], ["O", 0.3603, 0.6795, 0.6188], ["Al", 0.7205, 0.0486, 0.7854], ["O", 0.6968, 0.9897, 0.9213], ["O", 0.3301, 0.3808, 0.7566], ["O", 0.7108, 0.8885, 0.8441], ["O", 0.7062, 0.7507, 0.9215], ["O", 0.2174, 0.9815, 0.8074], ["P", 0.5947, 0.9423, 0.842], ["Al", 0.5769, 0.0419, 0.905], ["O", 0.4312, 0.1347, 0.6693], ["O", 0.861, 0.4686, 0.9235], ["P", 0.2868, 0.7827, 0.6907], ["O", 0.6516, 0.831, 0.6186], ["O", 0.8782, 0.2021, 0.9645], ["Al", 0.6719, 0.5295, 0.7001], ["O", 0.5113, 0.526, 0.965], ["O", 0.4649, 0.4702, 0.6178], ["O", 0.6042, 0.3903, 0.6744], ["P", 0.7026, 0.3652, 0.9295], ["O", 0.2995, 0.6651, 0.9664], ["O", 0.4448, 0.8117, 0.8374], ["Al", 0.6386, 0.2556, 0.657], ["O", 0.6446, 0.2224, 0.9143], ["O", 0.8566, 0.0264, 0.6858], ["O", 0.5116, 0.9864, 0.6192], ["O", 0.1539, 0.9692, 0.9214], ["O", 0.397, 0.981, 0.77], ["O", 0.1528, 0.6367, 0.6865], ["P", 0.0293, 0.4289, 0.8442], ["Al", 0.2561, 0.4145, 0.788], ["Al", 0.0292, 0.5178, 0.9076], ["O", 0.8459, 0.9971, 0.7983], ["O", 0.9962, 0.864, 0.6623], ["Al", 0.6624, 0.5966, 0.9426], ["O", 0.984, 0.4594, 0.8731], ["O", 0.8661, 0.7606, 0.7635], ["O", 0.6907, 0.1305, 0.6723], ["O", 0.1475, 0.3304, 0.9672], ["O", 0.3147, 0.3387, 0.6603], ["O", 0.4684, 0.0755, 0.7193], ["Al", 0.303, 0.6872, 0.8153], ["O", 0.0433, 0.2895, 0.8462], ["P", 0.9429, 0.3619, 0.641], ["O", 0.4622, 0.9564, 0.9641], ["P", 0.383, 0.4836, 0.7314], ["P", 0.9983, 0.8474, 0.631], ["O", 0.6024, 0.0167, 0.8697], ["P", 0.7003, 0.0048, 0.6865], ["O", 0.1517, 0.8661, 0.8644], ["O", 0.7876, 0.2111, 0.7707], ["O", 0.3896, 0.9377, 0.9112], ["O", 0.1897, 0.3367, 0.6162], ["O", 0.9626, 0.433, 0.7201], ["O", 0.2906, 0.1558, 0.706], ["P", 0.6357, 0.8358, 0.9321], ["Al", 0.2112, 0.8663, 0.8975], ["O", 0.6806, 0.3306, 0.9627], ["P", 0.3569, 0.0623, 0.6984], ["Al", 0.1027, 0.4612, 0.6969], ["P", 0.0195, 0.342, 0.9545], ["O", 0.0035, 0.9829, 0.617], ["O", 0.5804, 0.8922, 0.7679], ["Al", 0.498, 0.9461, 0.7391], ["O", 0.3689, 0.8309, 0.6636], ["O", 0.6694, 0.7309, 0.8021], ["Al", 0.9245, 0.3668, 0.7849], ["O", 0.0019, 0.917, 0.7205], ["O", 0.7471, 0.4663, 0.7254], ["O", 0.0108, 0.4717, 0.9679], ["O", 0.8742, 0.2206, 0.6212], ["O", 0.1782, 0.5576, 0.8378], ["O", 0.2631, 0.3249, 0.8183], ["O", 0.257, 0.4697, 0.7132], ["P", 0.1596, 0.9877, 0.9527], ["O", 0.3217, 0.1981, 0.6179], ["O", 0.4751, 0.4447, 0.7108], ["P", 0.792, 0.8629, 0.8169], ["P", 0.8992, 0.5143, 0.7359], ["O", 0.6376, 0.0494, 0.8181], ["Al", 0.5034, 0.8349, 0.6382], ["P", 0.193, 0.2768, 0.848], ["O", 0.8639, 0.707, 0.6192], ["P", 0.2491, 0.9047, 0.7835], ["O", 0.1439, 0.8899, 0.7582], ["O", 0.2144, 0.7545, 0.7942], ["O", 0.2791, 0.361, 0.8725], ["O", 0.2336, 0.9008, 0.6946], ["O", 0.1663, 0.6971, 0.9158], ["O", 0.0262, 0.9936, 0.9651], ["Al", 0.3468, 0.7961, 0.9392], ["O", 0.0464, 0.3623, 0.6635], ["O", 0.9134, 0.3994, 0.8225], ["O", 0.1604, 0.8532, 0.9665], ["O", 0.609, 0.8652, 0.67], ["Al", 0.5438, 0.716, 0.7755], ["O", 0.8326, 0.389, 0.6549], ["O", 0.6235, 0.2924, 0.6198], ["O", 0.6669, 0.8478, 0.9654], ["Al", 0.8863, 0.8785, 0.6908], ["O", 0.4947, 0.6352, 0.7414], ["O", 0.1338, 0.8415, 0.6197], ["O", 0.8137, 0.6552, 0.9653]]}, "definitions": "The barrier for holes is the channel's valence edge less the insulator's, and that for electrons is the insulator's conduction edge less the channel's. By our own rule, the glass's valence edge passes over one filled level for every 20 anions, which in oxides usually puts it 0.2 to 0.7 eV under the highest, and with nitrogen can put it further. Its conduction edge passes over up to as many empty levels that are spread over fewer than ten atoms.", "run_times": ["r²SCAN and HSE06 on the channel's crystal (8 atoms): 8 s on 16 vCPUs (Intel Xeon).", "melt, quench and vibrations of the glass with PET-MAD, 6 runs (114 atoms): 1,860 to 2,666 s each on 4 vCPUs (AMD EPYC, Intel Xeon).", "r²SCAN relaxation of the glass in the DFT code, 6 runs (114 atoms): 264 to 468 s each on 16 vCPUs (AMD EPYC, Intel Xeon).", "levels of the glass in the DFT code, once with HSE06 and twice with dielectric-dependent PBE0, 6 runs (114 atoms): 201 to 422 s each on 16 vCPUs (AMD EPYC).", "melt and quench of the insulator on the channel with PET-MAD, 10 runs (288 atoms): 722 to 8,036 s each on 16 vCPUs (AMD EPYC, Intel Xeon).", "r²SCAN relaxation of the stack in the DFT code, 10 runs (384 atoms): 205 to 614 s each on 16 vCPUs (AMD EPYC, Intel Xeon)."]}